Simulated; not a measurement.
{"material": "amorphous SiO₂/largely crystalline HfO₂ with an oxide layer of 50% Dy and 50% Mg", "family": "dipole layers between amorphous silica and largely crystalline hafnia", "design": {"dopant": "Mg", "codopant": "Dy", "share": 50}, "added_cations_1e14_per_cm2": {"Dy": 3.63, "Mg": 3.63}, "method": "Learned potentials made this structure. NEP89 quenched the two films, and PET-MAD relaxed them, and then, with every mass set to 25 u, melted the middle of the stack at 5000 K, held it at 3200 K for 4.5 ps, cooled it to 1400 K in 9 ps and then to 100 K, and relaxed it. r²SCAN in our DFT code at 500 eV (PAW, Γ point, dipole correction) then relaxed it for up to 12 steps, towards 0.12 eV/Å. Atoms tagged 0 stayed where the potentials put them, and those tagged 2 moved as one body. The undoped stacks' and crystalline oxides' values were calculated beforehand in our DFT code, with the same PAW files. A threshold shift is the vacuum step of a blank, which is the same stack with a layer of HfO₂, less this stack's. The learned potential is poor for open 4f shells, so it melted Y in place of Dy, and only the DFT relaxation tells the two apart. There Dy is trivalent, with its 4f electrons held in the core, so their levels are left out of the gap.", "check_against_measurements": "This method missed its check: for six elements, differences between mean shifts were 0.32 V off, where 0.25 was allowed and predicting no change gives 0.44. That supports a large change's direction, and not its size. The other quantities are unchecked. Measured with Dy alone, in other stacks: about −0.25 V from a 1 nm cap, of which an unknown share reached the interface (Van Elshocht et al., Journal of Vacuum Science and Technology B 27, 209, 2009).", "limits": "There is no silicon channel, gate metal or fixed charge, and the layer was put at the interface by hand. The potentials have no explicit long-range electrostatics. PET-MAD's energies favour large dipoles more than r²SCAN's do, so it probably exaggerates differences between layers. The slab's free faces can set its gap. The melt's height is fixed by an assumed volume for each oxide, which the added thickness mostly repeats.", "note": "This is one small glass. Its step scatters from glass to glass by 0.6 to 1.2 V, depending on the layer, so only the mean of many is a prediction. A state's shares are as our DFT code divides it among the atoms, and another division would give other shares.", "caution": "Some of these results are doubtful; see the notes after them.", "zero_of_the_shifts": "The blank only adds HfO₂ to HfO₂, which should shift nothing, yet its vacuum step lies 0.26 ± 0.05 V from that of the stack with no layer, for an unknown cause. So the zero of these shifts is unsure by about that much, and those from the blank were mostly more negative than the measured ones.", "threshold_shift_of_all_cells_V": {"mean": -0.388, "standard_error": 0.078, "cells": 128, "mean_from_the_stack_with_no_layer": -0.124}, "r2SCAN": {"vacuum_step_hafnia_less_silica_eV": -0.229, "slab_gap_eV": 4.192, "highest_filled_state_shares": {"O": 0.95, "Si": 0.0, "Hf": 0.05, "Dy": 0.0, "Mg": 0.0}, "lowest_empty_state_shares": {"O": 0.66, "Si": 0.24, "Hf": 0.03, "Dy": 0.05, "Mg": 0.02}, "threshold_shift_V": -1.33, "largest_force_left_eV_per_angstrom": 0.114, "dopants": {"Dy": {"effective_coordination_number": 5.32, "oxygen_bond_angstrom": 2.271, "share_of_its_oxygens_on_Si": 0.45, "share_of_its_oxygens_on_Hf": 0.55}, "Mg": {"effective_coordination_number": 4.14, "oxygen_bond_angstrom": 2.003, "share_of_its_oxygens_on_Si": 0.29, "share_of_its_oxygens_on_Hf": 0.79}}, "Si_O_Si_bridges": 44, "oxygens_on_one_Si": 8, "O_O_bonds": 0}, "structure_from_the_learned_potentials": {"cell_angstrom": [10.5, 10.5, 28.0], "elements": "O O Si O O O O Si Si O O Si O O O Si O O Si Si Si O O Si O O O Si O O Si Si O O O O O Si Si O O O Si Si O O Si O O Si O O O O O O O O O Si O Si Si O O O O Si Si O O Si O Hf O Hf O Hf Hf O O Hf Hf O O O O Hf O O O O O O O Hf O Hf O Hf O Hf O O Hf O O Hf O O O Hf O Hf O O O O O Hf O O O Hf O O O O Hf Hf O Hf Hf Hf O O O Hf O O O O O Hf Dy O Dy O O O O Dy Mg Mg O Dy Mg Mg O O O O", "tags": "011101000101001110010010000011001100010010101110111010100001101011110111112211121121222211222112111112122111222222221111121112121221121222211222111111111111111111", "positions_angstrom": [[2.293, 9.936, 7.037], [7.748, 0.792, 9.959], [5.288, 8.914, 11.087], [2.978, 5.426, 10.826], [10.026, 10.475, 7.242], [3.941, 1.556, 16.771], [7.614, 9.796, 5.933], [3.198, 8.731, 6.442], [0.568, 2.601, 8.51], [2.745, 9.968, 14.076], [9.346, 1.275, 5.145], [2.697, 10.092, 12.453], [1.461, 1.271, 8.518], [9.196, 4.045, 5.276], [7.407, 4.79, 13.169], [6.63, 6.524, 9.564], [5.373, 10.389, 10.411], [6.15, 9.936, 8.089], [1.002, 10.329, 7.936], [7.897, 4.672, 11.649], [3.392, 6.002, 7.319], [3.493, 7.612, 7.595], [9.151, 5.715, 11.464], [0.441, 7.893, 5.642], [5.853, 1.203, 6.127], [0.282, 7.858, 7.284], [1.754, 5.787, 7.385], [6.083, 5.442, 6.584], [8.102, 7.21, 9.572], [2.942, 1.095, 11.961], [0.398, 6.431, 8.094], [9.341, 2.633, 6.066], [6.764, 5.204, 10.544], [3.901, 3.057, 10.522], [2.081, 8.043, 5.37], [0.166, 2.857, 6.968], [4.703, 9.292, 5.961], [3.074, 4.227, 9.69], [6.062, 10.117, 6.472], [10.09, 9.16, 5.061], [6.516, 2.307, 15.437], [6.029, 2.026, 8.588], [2.86, 5.318, 12.489], [9.2, 10.286, 5.837], [0.701, 9.562, 9.367], [1.589, 3.704, 9.207], [0.094, 9.742, 10.869], [9.614, 5.577, 7.498], [9.91, 0.702, 11.188], [3.658, 2.55, 12.08], [9.715, 2.552, 9.363], [6.267, 6.156, 8.027], [6.315, 8.681, 12.31], [4.55, 5.86, 6.117], [1.275, 9.596, 11.953], [10.116, 6.56, 5.13], [7.469, 5.895, 5.811], [5.995, 3.833, 6.588], [8.076, 2.392, 7.045], [6.316, 0.563, 9.263], [3.816, 8.972, 11.886], [9.087, 5.544, 5.922], [8.89, 1.799, 10.521], [3.85, 4.76, 8.288], [8.004, 10.239, 13.734], [4.175, 5.844, 13.355], [5.525, 7.634, 10.115], [6.796, 9.246, 13.788], [6.465, 2.39, 7.07], [8.28, 3.058, 11.393], [0.255, 6.621, 9.661], [9.411, 7.006, 10.519], [6.216, 1.796, 18.553], [8.09, 0.829, 18.831], [4.665, 0.437, 20.93], [8.157, 1.698, 22.508], [2.637, 4.461, 19.228], [9.993, 8.695, 17.338], [1.133, 5.977, 18.763], [6.403, 2.85, 22.937], [9.622, 5.748, 14.854], [6.532, 8.69, 17.586], [9.903, 4.284, 21.406], [9.863, 4.558, 19.272], [4.664, 5.686, 20.924], [9.91, 0.408, 22.883], [1.154, 0.442, 20.925], [4.659, 6.946, 22.506], [6.172, 4.934, 15.542], [3.813, 7.246, 16.041], [9.913, 8.099, 22.936], [8.161, 8.414, 21.122], [4.662, 8.413, 21.117], [2.952, 1.814, 19.101], [6.494, 9.796, 19.27], [4.658, 1.699, 22.509], [1.129, 2.064, 17.315], [2.916, 8.373, 17.545], [10.319, 2.41, 15.065], [6.519, 3.516, 17.243], [4.716, 9.491, 17.323], [1.155, 1.699, 22.507], [6.666, 4.461, 19.195], [1.154, 3.166, 21.116], [1.156, 6.95, 22.502], [9.933, 1.834, 19.155], [7.956, 10.108, 17.196], [9.982, 3.296, 17.714], [6.414, 0.408, 22.88], [4.657, 3.16, 21.114], [2.907, 5.657, 22.868], [9.91, 9.536, 21.409], [8.153, 5.692, 20.925], [2.906, 4.28, 21.403], [8.155, 3.165, 21.118], [1.149, 5.69, 20.922], [2.999, 6.947, 18.855], [2.943, 9.735, 19.288], [8.238, 7.48, 16.919], [7.845, 6.112, 15.302], [4.64, 4.37, 17.48], [2.907, 8.097, 22.934], [5.451, 9.909, 14.448], [4.526, 0.641, 18.662], [6.309, 7.018, 18.618], [6.408, 5.657, 22.882], [9.839, 7.089, 18.93], [6.407, 8.098, 22.939], [2.872, 3.309, 17.505], [6.413, 9.532, 21.411], [8.165, 0.441, 20.927], [1.232, 0.693, 18.891], [8.123, 5.986, 18.806], [6.406, 4.283, 21.408], [8.319, 2.241, 17.293], [9.905, 2.85, 22.936], [2.907, 0.407, 22.876], [8.159, 6.946, 22.51], [2.906, 2.848, 22.934], [1.553, 9.954, 17.271], [0.951, 4.659, 17.174], [1.16, 8.416, 21.112], [9.904, 5.658, 22.878], [2.91, 9.532, 21.409], [4.215, 8.004, 14.104], [4.855, 2.404, 13.16], [0.851, 4.506, 14.69], [1.598, 5.963, 13.209], [1.092, 7.46, 17.171], [10.078, 10.004, 15.735], [9.93, 9.814, 19.062], [1.307, 0.726, 15.478], [4.208, 5.314, 15.625], [4.662, 5.727, 18.974], [2.83, 3.925, 15.555], [8.508, 1.09, 15.308], [6.113, 3.659, 13.99], [4.918, 1.225, 15.005], [8.251, 4.788, 17.106], [2.611, 3.663, 12.695], [9.644, 8.457, 11.191], [6.81, 7.81, 14.632]]}, "structure_after_r2SCAN": {"cell_angstrom": [10.5, 10.5, 28.0], "elements": "O O Si O O O O Si Si O O Si O O O Si O O Si Si Si O O Si O O O Si O O Si Si O O O O O Si Si O O O Si Si O O Si O O Si O O O O O O O O O Si O Si Si O O O O Si Si O O Si O Hf O Hf O Hf Hf O O Hf Hf O O O O Hf O O O O O O O Hf O Hf O Hf O Hf O O Hf O O Hf O O O Hf O Hf O O O O O Hf O O O Hf O O O O Hf Hf O Hf Hf Hf O O O Hf O O O O O Hf Dy O Dy O O O O Dy Mg Mg O Dy Mg Mg O O O O", "tags": "011101000101001110010010000011001100010010101110111010100001101011110111112211121121222211222112111112122111222222221111121112121221121222211222111111111111111111", "positions_angstrom": [[2.293, 9.936, 7.037], [7.784, 0.768, 9.901], [5.254, 8.829, 10.974], [3.027, 5.383, 10.746], [10.026, 10.475, 7.242], [4.024, 1.294, 16.473], [7.614, 9.796, 5.933], [3.198, 8.731, 6.442], [0.568, 2.601, 8.51], [2.833, 9.809, 13.901], [9.346, 1.275, 5.145], [2.683, 9.967, 12.301], [1.461, 1.271, 8.518], [9.196, 4.045, 5.276], [7.387, 4.758, 13.064], [6.631, 6.509, 9.538], [5.439, 10.35, 10.43], [6.15, 9.936, 8.089], [1.002, 10.329, 7.936], [7.907, 4.646, 11.562], [3.392, 6.002, 7.319], [3.493, 7.612, 7.595], [9.162, 5.677, 11.387], [0.441, 7.893, 5.642], [5.853, 1.203, 6.127], [0.282, 7.858, 7.284], [1.754, 5.787, 7.385], [6.083, 5.442, 6.584], [8.096, 7.198, 9.536], [2.837, 0.979, 11.782], [0.398, 6.431, 8.094], [9.341, 2.633, 6.066], [6.765, 5.174, 10.483], [3.856, 2.949, 10.366], [2.081, 8.043, 5.37], [0.166, 2.857, 6.968], [4.703, 9.292, 5.961], [3.064, 4.187, 9.63], [6.062, 10.117, 6.472], [10.09, 9.16, 5.061], [6.547, 2.081, 15.07], [6.029, 2.026, 8.588], [2.978, 5.192, 12.393], [9.2, 10.286, 5.837], [0.69, 9.56, 9.36], [1.558, 3.725, 9.173], [0.052, 9.716, 10.852], [9.614, 5.577, 7.498], [9.916, 0.698, 11.182], [3.582, 2.419, 11.9], [9.716, 2.552, 9.354], [6.267, 6.156, 8.027], [6.2, 8.376, 12.205], [4.55, 5.86, 6.117], [1.207, 9.5, 11.945], [10.116, 6.56, 5.13], [7.469, 5.895, 5.811], [5.995, 3.833, 6.588], [8.076, 2.392, 7.045], [6.328, 0.558, 9.26], [3.743, 8.866, 11.646], [9.087, 5.544, 5.922], [8.897, 1.778, 10.493], [3.85, 4.76, 8.288], [7.995, 9.956, 13.432], [4.386, 5.543, 13.161], [5.478, 7.599, 9.956], [6.774, 9.006, 13.633], [6.465, 2.39, 7.07], [8.265, 3.026, 11.354], [0.268, 6.64, 9.655], [9.4, 6.999, 10.483], [6.243, 1.494, 18.236], [8.102, 0.503, 18.456], [4.694, 0.098, 20.54], [8.186, 1.36, 22.119], [2.602, 4.127, 18.859], [10.043, 8.406, 16.962], [1.158, 5.664, 18.396], [6.432, 2.511, 22.548], [9.673, 5.564, 14.487], [6.551, 8.381, 17.121], [9.932, 3.945, 21.016], [9.897, 4.238, 18.878], [4.693, 5.348, 20.534], [9.939, 0.069, 22.493], [1.183, 0.103, 20.535], [4.688, 6.607, 22.116], [6.19, 4.689, 15.333], [3.872, 6.972, 15.758], [9.942, 7.76, 22.546], [8.189, 8.076, 20.732], [4.691, 8.074, 20.727], [2.989, 1.485, 18.77], [6.538, 9.457, 18.861], [4.687, 1.36, 22.119], [1.197, 1.781, 16.97], [2.931, 8.089, 17.233], [10.29, 2.245, 14.858], [6.551, 3.245, 16.94], [4.723, 9.195, 16.969], [1.184, 1.36, 22.118], [6.74, 4.166, 18.819], [1.183, 2.827, 20.726], [1.185, 6.611, 22.112], [9.967, 1.51, 18.75], [7.93, 9.849, 16.766], [10.013, 2.976, 17.307], [6.443, 0.069, 22.49], [4.686, 2.822, 20.724], [2.936, 5.318, 22.478], [9.939, 9.197, 21.019], [8.182, 5.353, 20.535], [2.935, 3.941, 21.014], [8.184, 2.826, 20.728], [1.178, 5.351, 20.532], [3.025, 6.626, 18.502], [2.96, 9.411, 18.916], [8.339, 7.202, 16.602], [7.9, 5.824, 15.018], [4.665, 4.078, 17.21], [2.936, 7.758, 22.544], [5.447, 9.712, 14.235], [4.578, 0.321, 18.317], [6.359, 6.711, 18.179], [6.437, 5.318, 22.492], [9.903, 6.79, 18.596], [6.436, 7.759, 22.549], [2.934, 2.994, 17.189], [6.442, 9.193, 21.022], [8.194, 0.102, 20.537], [1.263, 0.4, 18.526], [8.195, 5.702, 18.441], [6.435, 3.944, 21.018], [8.309, 1.961, 16.969], [9.934, 2.512, 22.546], [2.936, 0.068, 22.486], [8.188, 6.608, 22.12], [2.935, 2.509, 22.544], [1.57, 9.671, 16.896], [0.952, 4.394, 16.769], [1.188, 8.077, 20.722], [9.933, 5.319, 22.488], [2.939, 9.193, 21.019], [4.211, 7.765, 13.863], [4.813, 2.249, 12.912], [0.914, 4.32, 14.47], [1.861, 5.977, 13.208], [1.128, 7.17, 16.809], [10.086, 9.777, 15.385], [9.937, 9.499, 18.673], [1.286, 0.492, 15.16], [4.253, 5.06, 15.393], [4.736, 5.505, 18.607], [2.909, 3.641, 15.242], [8.49, 0.857, 14.995], [6.065, 3.51, 13.741], [4.919, 1.025, 14.72], [8.32, 4.505, 16.724], [2.542, 3.558, 12.497], [9.574, 8.455, 11.148], [6.761, 7.627, 14.567]]}, "notes_on_the_results": {"known_limit": "Where our DFT code holds a lanthanide's 4f shell in the core, it uses pslibrary's PAW files with an added f projector. That projector was set by agreement with VASP, so a repeat in VASP isn't wholly independent. "}, "run_times": ["melt and quench of 2 cells with the learned potential PET-MAD, 64 runs (162 atoms): 2,444 to 7,464 s each on 4 vCPUs (AMD EPYC, Intel Xeon).", "r²SCAN relaxation in our DFT code, 128 runs (162 atoms): 111 to 1,557 s each on 16 vCPUs (AMD EPYC, Intel Xeon).", "HSE06 single point in our DFT code, 4 runs (162 atoms): 434 to 1,188 s each on 16 vCPUs (AMD EPYC, Intel Xeon)."]}